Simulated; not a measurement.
{"material": "amorphous Ga₇₇Al₂₃ oxide", "family": "amorphous oxide semiconductors", "design": {"base": "Ga", "second": "Al", "second_percent": 23, "third": null, "third_percent": 0, "fourth": null, "fourth_percent": 0}, "nominal_atomic_percent": {"Al": 9.2, "Ga": 30.8, "O": 60.0}, "method": "One cell of this glass, which learned potentials quenched from the melt and DFT then relaxed. One cell's values scatter about the glass's. Springs kept the hot anions from pairing. So fast a quench leaves more disorder than a real glass has, and the composition may really crystallise or unmix. VASP then calculated the cells in r²SCAN+rVV10 at one k-point, without spin. A cell counts as relaxed if no force is over 0.15 eV/Å. A learned potential proposes how the ions follow a strain or a field, and directions in which it slides are pinned. That can leave one cell's modulus a fifth too high. The moduli are Voigt's averages, an upper bound. Neighbours are counted within 1.32 times the cation's usual distance to its three nearest anions, and their means are over the cations. The mean bond length averages each kind of bond's median. The formation energy is from the elements' crystals and molecules, whose runs had their own cutoff and k-meshes, with no correction. The electrons' responses are plain r²SCAN's. The spectrum is of independent electrons on a finer mesh, with the empty bands raised by HSE06's shift. Tauc's line is fitted where α is 30,000 to 200,000 per cm, and no gap is given where it ends well below the cells' lowest transitions. The index is at 633 nm, from ε∞ in a finite field, with that spectrum's dispersion.", "check_against_measurements": {"summary": "Against measurements on dense films and bulk glasses of oxides and oxynitrides, this method's mean error, and its root-mean-square error in a change, were: density 1% low and 5% (45 cases); Young's modulus 18% low and 21% (29 cases); index 1% high and 3% (34 cases); dielectric constant κ 3% low and 37% (76 cases); Tauc gap 13% low and 23% (31 cases, and 1 with no value). Over amorphous materials of all sorts, they were 1% high and 2% for 50 bond lengths, and 1% high and 13% for 53 coordination numbers. No formation energy or thermal conductivity was compared.", "properties": {"density": {"bar": "met", "least_change_taken_as_resolved": "12%"}, "Young's modulus": {"bar": "missed, with an error in a change of 21% (23% among films), against a bar of 11% and 64% for predicting no change", "least_change_taken_as_resolved": "26%"}, "refractive index": {"bar": "missed, with an error in a change of 4.1% among films, against a bar of 3.5% and 19% for predicting no change", "least_change_taken_as_resolved": "7%"}, "dielectric constant κ": {"bar": "missed, with an error in a change of 37% (45% among films), against a bar of 15% and 90% for predicting no change", "least_change_taken_as_resolved": "57%"}, "mean bond length": {"bar": "missed, with an error in a change of 2.7% among films, against a bar of 2% and 22% for predicting no change", "least_change_taken_as_resolved": "4%"}, "mean coordination number": {"bar": "missed, with an error in a change of 13% (15% among films), against a bar of 10% and 69% for predicting no change", "least_change_taken_as_resolved": "17%"}}}, "atoms_in_the_cell": {"Al": 9, "Ga": 31, "O": 60}, "density_g_per_cm3": 4.863, "youngs_modulus_gpa": 138.969, "mean_coordination": 4.625, "mean_bond_length_angstrom": 1.88, "formation_energy_ev_per_atom": -2.281, "bulk_modulus_gpa": 115.692, "shear_modulus_gpa": 53.458, "failures": [], "structure_from_the_learned_potential": {"cubic_cell_side_angstrom": 10.497, "positions_angstrom": {"Al": [[6.282, 1.653, 4.594], [9.369, 0.341, 9.101], [3.248, 6.932, 5.034], [3.529, 5.258, 7.746], [2.525, 0.544, 0.328], [0.943, 8.511, 5.449], [7.536, 6.467, 0.576], [4.442, 2.961, 10.304], [1.169, 2.919, 4.474]], "Ga": [[9.712, 8.614, 0.983], [3.757, 10.217, 5.539], [8.455, 8.534, 6.864], [6.009, 8.798, 4.375], [5.78, 3.872, 2.071], [9.251, 9.231, 4.133], [0.208, 4.059, 7.4], [8.699, 2.858, 2.878], [4.914, 6.909, 2.453], [10.171, 0.893, 1.752], [4.812, 0.203, 8.665], [8.036, 3.351, 5.892], [7.803, 5.843, 3.608], [5.132, 7.536, 7.216], [10.396, 5.482, 1.625], [5.612, 3.256, 7.601], [6.884, 8.868, 9.498], [2.091, 7.777, 0.281], [3.061, 9.286, 2.867], [4.787, 6.199, 10.082], [8.86, 3.51, 10.084], [7.044, 1.313, 0.358], [7.911, 5.784, 8.115], [1.34, 3.239, 10.357], [2.882, 2.217, 7.412], [0.794, 6.763, 7.739], [0.089, 5.821, 4.842], [3.694, 1.864, 2.823], [2.614, 4.773, 2.443], [1.692, 9.615, 8.165], [0.024, 1.059, 6.323]], "O": [[2.731, 2.532, 9.342], [3.867, 1.44, 1.011], [10.069, 7.6, 4.465], [3.665, 5.988, 3.495], [8.057, 8.195, 0.403], [8.762, 5.038, 4.968], [10.046, 10.199, 0.081], [0.838, 5.298, 3.211], [10.446, 2.157, 3.382], [1.155, 1.597, 0.824], [4.524, 8.391, 5.528], [4.246, 6.082, 6.278], [9.525, 3.748, 1.31], [2.256, 8.244, 4.108], [7.218, 4.241, 7.466], [5.362, 2.42, 3.299], [1.571, 6.781, 5.908], [1.421, 8.008, 9.05], [6.226, 2.942, 0.534], [4.039, 4.001, 1.389], [9.726, 5.678, 7.585], [3.935, 6.883, 8.55], [1.76, 5.141, 8.064], [8.264, 9.64, 8.375], [2.568, 3.175, 3.465], [8.365, 1.768, 9.559], [7.304, 4.166, 3.009], [6.33, 2.455, 6.127], [8.008, 2.049, 4.428], [8.698, 6.306, 2.02], [1.641, 1.919, 5.988], [7.186, 7.183, 7.131], [3.992, 0.806, 7.008], [4.838, 8.735, 2.751], [4.625, 4.528, 9.245], [5.263, 1.994, 8.932], [3.07, 0.386, 3.815], [5.567, 0.077, 4.737], [0.437, 7.239, 0.95], [9.513, 2.57, 6.754], [6.093, 10.36, 10.294], [9.845, 9.675, 2.509], [10.29, 8.274, 7.007], [3.014, 10.308, 9.294], [6.443, 7.053, 3.754], [8.319, 1.366, 1.75], [1.541, 4.759, 0.836], [0.735, 4.232, 5.59], [3.879, 3.656, 6.962], [6.419, 7.016, 9.651], [5.596, 9.15, 8.063], [7.77, 9.13, 5.181], [5.974, 5.839, 1.33], [8.219, 5.246, 9.905], [10.464, 10.147, 5.182], [3.621, 6.949, 0.852], [2.266, 9.47, 1.209], [10.47, 3.392, 9.153], [0.321, 0.437, 8.071], [2.209, 9.414, 6.438]]}}, "structure_relaxed_by_dft": {"cubic_cell_side_angstrom": 10.473, "positions_angstrom": {"Al": [[6.271, 1.658, 4.597], [9.344, 0.35, 9.067], [3.233, 6.918, 5.019], [3.51, 5.241, 7.719], [2.521, 0.549, 0.319], [0.927, 8.494, 5.433], [7.55, 6.449, 0.586], [4.437, 2.94, 10.287], [1.18, 2.899, 4.475]], "Ga": [[9.706, 8.6, 0.961], [3.731, 10.204, 5.525], [8.439, 8.519, 6.818], [5.98, 8.798, 4.354], [5.775, 3.868, 2.072], [9.217, 9.215, 4.099], [0.191, 4.048, 7.398], [8.682, 2.849, 2.889], [4.902, 6.91, 2.435], [10.16, 0.898, 1.756], [4.797, 0.185, 8.652], [8.002, 3.367, 5.898], [7.798, 5.852, 3.628], [5.138, 7.503, 7.174], [10.375, 5.473, 1.612], [5.592, 3.263, 7.614], [6.88, 8.838, 9.459], [2.104, 7.762, 0.268], [3.029, 9.27, 2.856], [4.807, 6.163, 10.053], [8.824, 3.484, 10.075], [7.011, 1.291, 0.368], [7.864, 5.807, 8.14], [1.338, 3.239, 10.339], [2.867, 2.203, 7.403], [0.785, 6.744, 7.734], [0.097, 5.801, 4.845], [3.693, 1.855, 2.816], [2.606, 4.771, 2.442], [1.664, 9.6, 8.136], [10.471, 1.065, 6.29]], "O": [[2.731, 2.514, 9.335], [3.88, 1.427, 1.002], [10.011, 7.576, 4.476], [3.661, 5.98, 3.487], [8.023, 8.186, 0.42], [8.743, 5.023, 4.986], [10.038, 10.186, 0.059], [0.838, 5.291, 3.207], [10.434, 2.139, 3.39], [1.174, 1.605, 0.845], [4.495, 8.369, 5.502], [4.232, 6.053, 6.249], [9.517, 3.727, 1.323], [2.224, 8.213, 4.089], [7.208, 4.234, 7.509], [5.365, 2.414, 3.287], [1.565, 6.764, 5.901], [1.425, 7.986, 9.024], [6.235, 2.951, 0.528], [4.034, 3.997, 1.374], [9.689, 5.677, 7.58], [3.94, 6.857, 8.53], [1.751, 5.118, 8.063], [8.256, 9.612, 8.345], [2.571, 3.17, 3.461], [8.325, 1.749, 9.535], [7.294, 4.177, 3.015], [6.293, 2.479, 6.116], [7.996, 2.042, 4.437], [8.689, 6.308, 2.032], [1.639, 1.898, 5.974], [7.166, 7.162, 7.044], [3.986, 0.798, 7.001], [4.817, 8.743, 2.733], [4.629, 4.494, 9.209], [5.262, 1.973, 8.931], [3.03, 0.395, 3.808], [5.531, 0.097, 4.731], [0.444, 7.218, 0.933], [9.474, 2.568, 6.751], [6.061, 10.304, 10.285], [9.866, 9.647, 2.494], [10.277, 8.272, 6.999], [2.997, 10.276, 9.27], [6.424, 7.053, 3.734], [8.295, 1.347, 1.76], [1.549, 4.77, 0.824], [0.744, 4.209, 5.589], [3.857, 3.645, 6.942], [6.472, 6.944, 9.556], [5.587, 9.115, 8.037], [7.733, 9.143, 5.154], [5.972, 5.842, 1.297], [8.268, 5.246, 9.92], [10.43, 10.118, 5.159], [3.637, 6.939, 0.844], [2.249, 9.455, 1.194], [10.439, 3.357, 9.141], [0.314, 0.457, 8.043], [2.196, 9.393, 6.41]]}}, "run_times": ["melt and quench on the learned potential PET-MAD-S 1.6 (with VASP's single points, to correct its pressure), 6 runs (100 atoms): 2,594 to 3,141 s each on 16 vCPUs (AMD EPYC).", "r²SCAN+rVV10 relaxation in VASP, 6 runs (100 atoms): 438 to 1,403 s each on 16 vCPUs (AMD EPYC, Intel Xeon).", "r²SCAN response to a field in VASP, 4 runs (100 atoms): 1,114 to 2,922 s each on 16 vCPUs (AMD EPYC, Intel Xeon).", "r²SCAN+rVV10 force constants in VASP, 4 runs (100 atoms): 826 to 1,383 s each on 16 vCPUs (AMD EPYC, Intel Xeon).", "r²SCAN+rVV10 elastic constants in VASP, 6 runs (100 atoms): 1,164 to 2,148 s each on 16 vCPUs (AMD EPYC, Intel Xeon).", "HSE06 levels in VASP, 4 runs (100 atoms): 226 to 385 s each on 16 vCPUs (AMD EPYC, Intel Xeon).", "r²SCAN optical spectrum in VASP, 4 runs (100 atoms): 894 to 3,023 s each on 16 vCPUs (AMD EPYC, Intel Xeon)."]}